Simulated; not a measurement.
{"film": "amorphous Ga–Zn oxide (Ga:Zn = 1:1)", "defect": "one added H", "series": "Added H atoms in amorphous Ga–Zn oxide (Ga:Zn = 1:1), from site to site", "method": "Plane-wave PAW DFT in our DFT code, at the one k-point (¼, ¼, ¼) and at the film's own fixed lattice. r²SCAN found the structures, with the middle of a smooth cutoff at 330 eV in the searches and then at 540 eV. HSE06, DD-PBE0 and HISS are single points at those structures, at 510 eV. DD-PBE0 has 1/ε∞ = 0.306 of exact exchange, by the film's calculated ε∞, and HISS is a double range-separated hybrid. An even number of electrons was relaxed without spin, and then tested for a lower magnetic state in r²SCAN, but in the hybrids only at saddles with a narrow gap. \"HSE06, relaxed\" is no single point, but has each structure converged again in HSE06. At each charge DFT relaxed starting structures about the site, and for a full shell that stayed there a learned potential proposed more. The lowest form at the site was taken, which needn't be the lowest in the cell. Where hops were searched, it then settled, step by step, into any lower minimum that it reaches with its electrons kept, either over less than 0.2 eV or, if that minimum is no hop away, by a way no higher than its lowest hop. Values are for the settled form unless they say otherwise. H was searched throughout one sphere, of radius 3.5 Å about an O, so its forms lie at different places. At +1 it's a hydroxyl. At −1 it was searched as H⁻ on metal, and separately as a hydroxyl beside two electrons that metals trap within 4.2 Å of the H, and a level takes the lower of those in each method unless it says otherwise. That second search mostly began by drawing two metals together as the O between them made way. It had no learned potential, hops or settling, so how fast its form arises is unknown, and charge 0 wasn't started from it. A hop moves an O or H by over 1.5 Å to another site, or changes what an H is bonded to. It keeps any trapped electrons at every minimum and saddle on its way, and in r²SCAN has a barrier back of at least 0.15 eV. Its barrier is r²SCAN's highest saddle over the start, with no zero-point energy or correction for images. Where it has several, those within 0.1 eV of that one were tested too, and some lower ones, as where its prefactor is large. Its rate adds the waiting time over any of them that lengthens the wait by a quarter or more in some method. An untested one may still be the slowest. A rate is along that one way, and counts no time in any minimum but the start. A hop's end may fall further. A single hop may be undone, so these aren't the activation energies of diffusion. Climbing-image nudged elastic bands (NEBs) ran towards the likeliest neighbouring minima. A saddle was sought at each hump, and any that converged was relaxed down both sides, until saddles, or NEBs with no hump, joined the two ends, or a few rounds had run. The lowest hops found are given, with each sort of end in turn. Rates are from harmonic transition-state theory with quantum modes and no thermal expansion, times Skodje and Truhlar's tunnelling factor for a parabolic barrier. A prefactor is one saddle's rate divided by exp(−barrier/kT), so it includes the zero-point energy, which the barrier leaves out. Every method's rate has r²SCAN's prefactor, in which any other mode within 15 cm⁻¹ of zero counts as 15. The modes are the whole cell's, at the lower cutoff. Structures and charges are r²SCAN's. In, Ga and Zn count as bonded to O within 2.65, 2.35 and 2.5 Å, and to H within 2.45, 2.2 and 2.25. A bond to O is broken or made if it passes that by 0.15 Å on both sides. Coordinates are in Å from the O, the vacant site, the H or the middle of two H.", "film's_making": "The film is modelled by 8 cubic, periodic and stoichiometric cells of 162 atoms, with no surface and no hydrogen of their own. A learned potential cooled each from a melt, at 10 K/ps from 1,900 to 700 K, at no pressure. r²SCAN relaxed the cells to zero pressure, though a cube keeps a shear stress of about 1 GPa, and aged them: it put a vacancy (neutral, and +2) or a proton at each O, or a hydride beside each metal atom, relaxed, undid that and relaxed again, and kept any form that was over 0.04 eV lower with no O–O or metal–metal bond. A wider search can still find lower ones. A sputtered or ALD film isn't made so, and its structure may differ.", "known_errors": "At 34 sites r²SCAN's search was repeated with twice the effort and another seed. Of their 50 lowest barriers, 37 stayed within 0.05 eV. The rest moved by a median of 24%, and three several-fold, mostly as the defect began in another form. At the full cutoff and with opposite finite differences, 12 hops' r²SCAN prefactors moved by 0.08 of a decade (root mean square; 20%), but the harmonic approximation itself wasn't tested. Converged again in cells eight times as large, in r²SCAN at the lower cutoff, 61 barriers moved by 0.10 eV (root mean square; 12% of their mean), and most where the defect rearranges the film widely. Nine more had saddles whose filled level lay over r²SCAN's conduction edge or within 0.3 eV of it, and at least four of those ionised. Even with their electrons kept at the defect, the nine fell by 25% on average (17% in HSE06 at those structures), and two by over 75%. At the same structures, 31 r²SCAN barriers differed in VASP by 0.05 eV (root mean square; 6%). Against the RPA at the same structures, 36 barriers of defects with H were on average 12% lower in r²SCAN, and 7 to 8% in HSE06 and DD-PBE0, while HISS's scattered by 12%. For 24 of bare vacancies, the root mean square difference was 5% in HSE06 and DD-PBE0, 10% in r²SCAN and 14% in HISS. ", "lab_check": "We found no measurement of single hops in a film, or of H⁻'s, so only H⁺'s long-range diffusion was tested. For H⁺ in crystalline In₂O₃, HSE06's diffusivity at 450 °C was 6 times the measured one, within our bar of 30 times, but its activation energy was 44% (0.21 eV) too high, which misses our bar of 25%. In amorphous InGaZnO₄, HSE06's diffusivity (a geometric mean of eight cells) was off from four measured ones by a factor of 12 (from the logarithms' root mean square), within the bar of 30, being about 12 times too low at 100 °C and 19 times too high at 400. Its activation energy was 54% (0.44 eV) over the slope through those four, which misses the bar of 25%, and the other methods' were 46 to 68% over. The search was widened after the first comparison, in which HSE06 had a factor of 14 and 61%. The four are from one study, by way of a later paper's figure, of films rich in H whose ratio we took to be 1:1:1, and don't lie on one line: deuterium's slope up to 200 °C is 0.89 eV, and H's from 300 °C is 1.29. In crystalline ZnO, where we set no bar as measured slopes disagree, HSE06's diffusivity at 300 °C was about 85 times two measured ones, which traps may lower. Models of films' anneals and transistors' drift that were built on like calculations have missed their tests against measurements.", "cell": {"atoms": "Ga36 Zn36 O90", "side_Å": 12.66, "film's_density_g/cm³": 5.17}, "site": "cell 6, site 135, an O that was chosen at random, apart from its cell's others", "charges": [{"charge": "+1", "start": {"hydrogen_is": "a hydroxyl", "hydrogen": [{"nearest_O_Å": 0.97, "next_O_Å": 2.42, "between_those_O_Å": 3.13, "nearest_O's_metals": "Ga at 1.88 Å (5 O), Zn at 2.12 Å (4 O)", "Bader_charge_e": 0.61}]}, "search": "16 relaxations at neighbouring places, 41 NEBs and 40 saddles", "hops": [{"hop": "the proton moves to another O", "saddles_on_the_way": 1, "H_moves_Å": [3.53], "film's_change": {"furthest_move": "O by 0.55 Å", "move_over_0.5_Å": "1 O", "bonds_broken": "1 Zn–O", "bonds_made": "1 Ga–O and 1 Zn–O"}, "saddle": {"its_unstable_mode_moves_most": "H", "hydrogen": [{"nearest_O_Å": 1.187, "next_O_Å": 1.26, "between_those_O_Å": 2.43, "nearest_O's_metals": "Zn at 1.93 Å (4 O), Ga at 1.95 Å (5 O), Zn at 2.11 Å (5 O)", "Bader_charge_e": 0.59}], "atoms_within_3.5_Å_of_the_moving_H_xyz": "H 0.00 0.00 0.00; O 0.26 -1.15 -0.08; O -0.28 1.21 -0.18; Ga -1.25 -1.31 -1.30; Zn 2.06 -0.76 -0.65; Ga 1.04 1.80 0.96; Zn -1.63 0.55 1.57; Zn 0.18 1.11 -2.14; O -2.43 -0.43 0.03; O 0.20 0.83 2.50; O 2.48 0.84 0.54; O -0.58 -0.52 -2.76; O 2.16 0.66 -2.11; Zn 0.11 -3.08 0.78; Zn 0.96 -0.96 3.12; O -1.56 -2.99 -0.63", "imaginary_wavenumber_cm⁻¹": 715}, "end": {"hydrogen_is": "a hydroxyl", "hydrogen": [{"nearest_O_Å": 0.967, "next_O_Å": 2.38, "between_those_O_Å": 3.33, "nearest_O's_metals": "Zn at 1.97 Å (4 O), Ga at 2.05 Å (5 O), Zn at 2.10 Å (5 O)", "Bader_charge_e": 0.56}]}, "end_over_the_start_eV": {"r²SCAN": 0.53, "HSE06": 0.55, "DD-PBE0": 0.56, "HISS": 0.59, "HSE06, relaxed": 0.55}, "barrier_eV": {"r²SCAN": 0.73, "HSE06": 0.75, "DD-PBE0": 0.78, "HISS": 0.85, "HSE06, relaxed": 0.75}, "barrier's_range_across_methods": {"eV": 0.11, "percent_of_their_mean": 15}, "zero-point_change_eV": -0.1, "rates": {"100 °C": {"prefactor_THz": 54.0, "log10_of_the_rate_per_second": {"r²SCAN": 3.8, "HSE06": 3.6, "DD-PBE0": 3.3, "HISS": 2.3, "HSE06, relaxed": 3.6}, "range_in_decades": 1.5, "H's_rate_over_D's": 3.7}, "250 °C": {"prefactor_THz": 19.0, "log10_of_the_rate_per_second": {"r²SCAN": 6.2, "HSE06": 6.0, "DD-PBE0": 5.8, "HISS": 5.1, "HSE06, relaxed": 6.0}, "range_in_decades": 1.1, "H's_rate_over_D's": 2.6}, "400 °C": {"prefactor_THz": 11.0, "log10_of_the_rate_per_second": {"r²SCAN": 7.5, "HSE06": 7.4, "DD-PBE0": 7.2, "HISS": 6.7, "HSE06, relaxed": 7.4}, "range_in_decades": 0.9, "H's_rate_over_D's": 2.2}}}, {"hop": "the proton moves to another O", "saddles_on_the_way": 2, "H_moves_Å": [2.01], "film's_change": {"furthest_move": "Ga by 0.94 Å", "move_over_0.5_Å": "1 Ga and 1 O", "bonds_broken": "1 Ga–O", "bonds_made": "1 Ga–O"}, "saddle": {"its_unstable_mode_moves_most": "H", "hydrogen": [{"nearest_O_Å": 1.248, "next_O_Å": 1.29, "between_those_O_Å": 2.51, "nearest_O's_metals": "Ga at 1.85 Å (5 O), Zn at 2.00 Å (4 O)", "Bader_charge_e": 0.62}], "atoms_within_3.5_Å_of_the_moving_H_xyz": "H 0.00 0.00 0.00; O 1.12 -0.23 0.51; O -1.08 -0.08 -0.71; Ga -1.73 -1.63 -0.02; Zn 1.87 -0.88 -1.23; O -0.60 -2.45 1.29; O 1.85 0.93 -1.99; Ga 2.41 -0.21 1.83; O 0.94 2.91 0.18; O 0.97 -2.54 -1.52; O -1.07 0.16 2.94; Ga 2.36 2.10 -0.65; Zn -2.43 0.99 -1.94; Ga 0.75 -3.21 0.15; Zn -0.07 -1.58 2.91; Zn -0.89 3.21 -0.44; Zn 0.37 1.93 -2.81; O -1.98 2.68 1.01", "imaginary_wavenumber_cm⁻¹": 1333}, "end": {"hydrogen_is": "a hydroxyl", "hydrogen": [{"nearest_O_Å": 0.972, "next_O_Å": 2.6, "between_those_O_Å": 3.27, "nearest_O's_metals": "Ga at 1.87 Å (4 O), Zn at 2.12 Å (4 O)", "Bader_charge_e": 0.59}]}, "end_over_the_start_eV": {"r²SCAN": 0.34, "HSE06": 0.35, "DD-PBE0": 0.36, "HISS": 0.38, "HSE06, relaxed": 0.34}, "barrier_eV": {"r²SCAN": 0.99, "HSE06": 1.04, "DD-PBE0": 1.1, "HISS": 1.18, "HSE06, relaxed": 1.04}, "barrier's_range_across_methods": {"eV": 0.19, "percent_of_their_mean": 17}, "zero-point_change_eV": -0.16, "rates": {"100 °C": {"prefactor_THz": 4000.0, "log10_of_the_rate_per_second": {"r²SCAN": 2.2, "HSE06": 1.5, "DD-PBE0": 0.7, "HISS": -0.3, "HSE06, relaxed": 1.5}, "range_in_decades": 2.5, "H's_rate_over_D's": 9.7}, "250 °C": {"prefactor_THz": 480.0, "log10_of_the_rate_per_second": {"r²SCAN": 5.2, "HSE06": 4.6, "DD-PBE0": 4.1, "HISS": 3.4, "HSE06, relaxed": 4.6}, "range_in_decades": 1.8, "H's_rate_over_D's": 4.1}, "400 °C": {"prefactor_THz": 190.0, "log10_of_the_rate_per_second": {"r²SCAN": 6.9, "HSE06": 6.5, "DD-PBE0": 6.0, "HISS": 5.5, "HSE06, relaxed": 6.5}, "range_in_decades": 1.4, "H's_rate_over_D's": 2.9}}}, {"hop": "the proton moves to another O", "saddles_on_the_way": 3, "at_the_highest": "H turns on its O", "H_moves_Å": [3.79], "film's_change": {"furthest_move": "Zn by 1.26 Å", "move_over_0.5_Å": "1 Zn and 2 O", "bonds_broken": "2 Zn–O", "bonds_made": "1 Ga–O and 1 Zn–O"}, "saddle": {"its_unstable_mode_moves_most": "H", "hydrogen": [{"nearest_O_Å": 0.973, "next_O_Å": 2.18, "between_those_O_Å": 2.98, "nearest_O's_metals": "Ga at 1.91 Å (5 O), Zn at 2.15 Å (4 O)", "Bader_charge_e": 0.54}], "atoms_within_3.5_Å_of_the_moving_H_xyz": "H 0.00 0.00 0.00; O -0.49 0.81 0.24; Ga 0.83 1.16 1.57; O 0.28 -2.03 0.74; Zn -1.18 0.68 -1.79; Ga -1.15 -2.00 -0.38; Zn 1.90 -1.43 -0.03; O 2.02 -0.11 -1.46; O 2.24 0.17 1.18; O -1.05 -1.21 -2.00; O -2.50 -1.12 0.66; Zn -1.85 -0.23 2.28; O -0.03 0.15 3.05; O 1.58 2.67 0.33; O -0.22 2.23 -2.35; Zn 3.15 1.19 -0.47; Ga 0.45 3.29 -0.99", "imaginary_wavenumber_cm⁻¹": 264}, "end": {"hydrogen_is": "a hydroxyl", "hydrogen": [{"nearest_O_Å": 0.991, "next_O_Å": 1.77, "between_those_O_Å": 2.73, "nearest_O's_metals": "Ga at 1.87 Å (4 O), Zn at 2.03 Å (5 O)", "Bader_charge_e": 0.61}]}, "end_over_the_start_eV": {"r²SCAN": 0.61, "HSE06": 0.61, "DD-PBE0": 0.63, "HISS": 0.67, "HSE06, relaxed": 0.61}, "barrier_eV": {"r²SCAN": 1.1, "HSE06": 1.12, "DD-PBE0": 1.13, "HISS": 1.17, "HSE06, relaxed": 1.12}, "barrier's_range_across_methods": {"eV": 0.06, "percent_of_their_mean": 6}, "zero-point_change_eV": -0.01, "other_saddles_that_slow_it": [{"over_r²SCAN's_highest_eV": {"r²SCAN": -0.06, "HSE06": -0.03, "DD-PBE0": -0.02, "HISS": -0.01}, "imaginary_wavenumber_cm⁻¹": 919, "zero-point_change_eV": -0.11, "prefactor_THz": {"100 °C": 250.0, "250 °C": 83.0, "400 °C": 45.0}}, {"over_r²SCAN's_highest_eV": {"r²SCAN": -0.08, "HSE06": -0.07, "DD-PBE0": -0.05, "HISS": -0.04}, "imaginary_wavenumber_cm⁻¹": 80, "zero-point_change_eV": 0.0, "prefactor_THz": {"100 °C": 8.8, "250 °C": 9.2, "400 °C": 9.1}}], "rates": {"100 °C": {"prefactor_THz": 20.0, "log10_of_the_rate_per_second": {"r²SCAN": -1.7, "HSE06": -2.0, "DD-PBE0": -2.1, "HISS": -2.7, "HSE06, relaxed": -2.0}, "range_in_decades": 1.0, "H's_rate_over_D's": 1.2}, "250 °C": {"prefactor_THz": 20.0, "log10_of_the_rate_per_second": {"r²SCAN": 2.5, "HSE06": 2.3, "DD-PBE0": 2.1, "HISS": 1.7, "HSE06, relaxed": 2.3}, "range_in_decades": 0.8, "H's_rate_over_D's": 1.3}, "400 °C": {"prefactor_THz": 20.0, "log10_of_the_rate_per_second": {"r²SCAN": 4.8, "HSE06": 4.6, "DD-PBE0": 4.5, "HISS": 4.2, "HSE06, relaxed": 4.6}, "range_in_decades": 0.7, "H's_rate_over_D's": 1.3}}, "notes": ["Its rates, and H's over D's (in r²SCAN), count the other saddles given too, while the barrier and the prefactor beside them are those of r²SCAN's highest alone. A height over it is from single points at both saddles, as the search left them, with spin tested only at a narrow gap. Relaxed HSE06 takes HSE06's."]}]}, {"charge": "−1", "start": {"hydrogen_is": "H on metal", "hydrogen": [{"nearest_O_Å": 2.418, "its_metals": "Zn at 1.59 Å (3 O), Ga at 2.14 Å (4 O)", "Bader_charge_e": -0.45}]}, "search": "64 relaxations at neighbouring places, 44 NEBs and 50 saddles", "ionising": "It can give electrons to the conduction band, as it becomes a hydroxyl. In r²SCAN the lowest such way found has its top 0.91 eV over the start. That is only an upper bound, and has no rate, since the band lies well over its true edge at this k-point.", "hops": [{"hop": "H moves among the metals", "saddles_on_the_way": 3, "at_the_highest": "a rearrangement on the way", "H_moves_Å": [1.63], "film's_change": {"furthest_move": "Zn by 1.24 Å", "move_over_0.5_Å": "2 Zn and 3 O", "bonds_broken": "3 Zn–O", "bonds_made": "1 Ga–O and 2 Zn–O"}, "saddle": {"its_unstable_mode_moves_most": "Zn", "hydrogen": [{"nearest_O_Å": 2.372, "its_metals": "Ga at 1.67 Å (4 O)", "Bader_charge_e": -0.44}], "atoms_within_3.5_Å_of_the_moving_H_xyz": "H 0.00 0.00 0.00; Ga -0.49 -1.51 -0.51; Zn 0.20 2.24 -0.40; O -0.34 -0.56 -2.28; O -2.04 -1.42 0.64; O 0.04 0.02 2.59; O 2.46 -0.73 0.75; Ga -1.71 -0.35 2.14; O 0.47 -2.67 0.82; Zn 1.26 -1.58 2.25; Zn 1.08 0.82 -2.77; O -1.06 2.77 0.88; O -0.22 2.18 -2.26; O 2.01 2.49 0.18; Zn -1.78 1.02 -2.56; Zn 2.98 -1.21 -1.05", "imaginary_wavenumber_cm⁻¹": 99}, "end": {"hydrogen_is": "H on metal", "hydrogen": [{"nearest_O_Å": 2.211, "its_metals": "Ga at 1.55 Å (4 O)", "Bader_charge_e": -0.37}]}, "end_over_the_start_eV": {"r²SCAN": 0.24, "HSE06": 0.23, "DD-PBE0": 0.21, "HISS": 0.14, "HSE06, relaxed": 0.23}, "barrier_eV": {"r²SCAN": 0.45, "HSE06": 0.47, "DD-PBE0": 0.48, "HISS": 0.5, "HSE06, relaxed": 0.48}, "barrier's_range_across_methods": {"eV": 0.05, "percent_of_their_mean": 10}, "zero-point_change_eV": -0.03, "rates": {"100 °C": {"prefactor_THz": 8.2, "log10_of_the_rate_per_second": {"r²SCAN": 6.8, "HSE06": 6.6, "DD-PBE0": 6.4, "HISS": 6.1, "HSE06, relaxed": 6.5}, "range_in_decades": 0.6, "H's_rate_over_D's": 1.1}, "250 °C": {"prefactor_THz": 7.3, "log10_of_the_rate_per_second": {"r²SCAN": 8.5, "HSE06": 8.3, "DD-PBE0": 8.2, "HISS": 8.0, "HSE06, relaxed": 8.3}, "range_in_decades": 0.5, "H's_rate_over_D's": 1.0}, "400 °C": {"prefactor_THz": 6.8, "log10_of_the_rate_per_second": {"r²SCAN": 9.4, "HSE06": 9.3, "DD-PBE0": 9.2, "HISS": 9.1, "HSE06, relaxed": 9.3}, "range_in_decades": 0.4, "H's_rate_over_D's": 1.0}}}, {"hop": "from H on metal to a hydroxyl", "saddles_on_the_way": 5, "H_moves_Å": [2.29], "film's_change": {"furthest_move": "Zn by 1.35 Å", "move_over_0.5_Å": "2 Zn and 4 O", "bonds_broken": "2 Ga–O and 2 Zn–O", "bonds_made": "1 Ga–O and 3 Zn–O"}, "saddle": {"its_unstable_mode_moves_most": "H", "hydrogen": [{"nearest_O_Å": 1.352, "next_O_Å": 2.92, "between_those_O_Å": 3.02, "nearest_O's_metals": "Ga at 1.88 Å (4 O), Zn at 2.01 Å (5 O), Zn at 2.01 Å (4 O)", "its_metals": "Ga at 1.67 Å (3 O)", "Bader_charge_e": 0.1}], "atoms_within_3.5_Å_of_the_moving_H_xyz": "H 0.00 0.00 0.00; O 0.09 0.73 -1.14; Ga -0.45 -1.18 1.09; Ga -0.47 -0.45 -2.49; Zn -1.60 1.82 -1.25; O -1.65 -1.66 -1.75; Zn 3.03 -0.41 -0.03; Zn 1.33 2.23 -1.62; O 2.23 -2.10 -0.37; O -1.91 -0.89 2.29; O -0.70 -3.01 0.55; O 0.69 -2.00 2.44; O 2.83 0.56 1.69; O 3.00 1.35 -0.84", "imaginary_wavenumber_cm⁻¹": 787}, "end": {"hydrogen_is": "a hydroxyl", "hydrogen": [{"nearest_O_Å": 1.003, "next_O_Å": 2.86, "between_those_O_Å": 2.91, "nearest_O's_metals": "Ga at 2.03 Å (5 O), Zn at 2.05 Å (4 O), Zn at 2.06 Å (5 O)", "Bader_charge_e": 0.5}], "trapped_electrons": {"of_the_highest_filled_level": "Ga with 3 O has 33% (and gains 0.98 e)"}}, "end_over_the_start_eV": {"r²SCAN": 0.27, "HSE06": 0.34, "DD-PBE0": 0.39, "HISS": 0.45, "HSE06, relaxed": 0.34}, "barrier_eV": {"r²SCAN": 0.54, "HSE06": 0.61, "DD-PBE0": 0.63, "HISS": 0.61, "HSE06, relaxed": 0.61}, "barrier's_range_across_methods": {"eV": 0.09, "percent_of_their_mean": 15}, "zero-point_change_eV": -0.03, "other_saddles_that_slow_it": [{"over_r²SCAN's_highest_eV": {"r²SCAN": -0.09, "HSE06": -0.14, "DD-PBE0": -0.19, "HISS": -0.26}, "imaginary_wavenumber_cm⁻¹": 40, "zero-point_change_eV": 0.05, "prefactor_THz": {"100 °C": 0.45, "250 °C": 0.65, "400 °C": 0.78}}], "rates": {"100 °C": {"prefactor_THz": 4.8, "log10_of_the_rate_per_second": {"r²SCAN": 5.3, "HSE06": 4.4, "DD-PBE0": 4.2, "HISS": 4.4, "HSE06, relaxed": 4.4}, "range_in_decades": 1.1, "H's_rate_over_D's": 1.7}, "250 °C": {"prefactor_THz": 3.2, "log10_of_the_rate_per_second": {"r²SCAN": 7.1, "HSE06": 6.6, "DD-PBE0": 6.4, "HISS": 6.6, "HSE06, relaxed": 6.5}, "range_in_decades": 0.7, "H's_rate_over_D's": 1.4}, "400 °C": {"prefactor_THz": 2.6, "log10_of_the_rate_per_second": {"r²SCAN": 8.2, "HSE06": 7.8, "DD-PBE0": 7.7, "HISS": 7.8, "HSE06, relaxed": 7.7}, "range_in_decades": 0.5, "H's_rate_over_D's": 1.3}}, "notes": ["At the end, in r²SCAN, the highest filled level lies over the conduction edge or within 0.3 eV of it, so in a larger cell the band may take its electrons.", "Its rates, and H's over D's (in r²SCAN), count the other saddle given too, while the barrier and the prefactor beside them are those of r²SCAN's highest alone. A height over it is from single points at both saddles, as the search left them, with spin tested only at a narrow gap. Relaxed HSE06 takes HSE06's."]}]}], "note_on_the_runs": "A run of rough relaxations has up to four, with the time of all and the steps of the longest.", "run_times": ["rough r²SCAN relaxations of a search, in our DFT code, 22 runs (163 atoms): 140 to 1,310 s each on 4 vCPUs (AMD EPYC, Intel Xeon).", "rough r²SCAN bands, with their saddles and descents, in our DFT code, 74 runs (163 atoms): 161 to 4,293 s each on 4 vCPUs (AMD EPYC, Intel Xeon).", "r²SCAN saddle search and single point, in our DFT code, 6 runs (163 atoms): 167 to 388 s each on 8 vCPUs (AMD EPYC, Intel Xeon).", "single points in HSE06, DD-PBE0, HISS, with the search for lower states, in our DFT code, 10 runs (163 atoms): 39 to 86 s each on one H100.", "HSE06 saddle search and single point, in our DFT code, 5 runs (163 atoms): 25 to 37 s each on one H100.", "r²SCAN relaxation and single point, in our DFT code, 5 runs (163 atoms): 224 to 591 s each on 8 vCPUs (AMD EPYC, Intel Xeon).", "HSE06 relaxation and single point, in our DFT code, 5 runs (163 atoms): 20 to 33 s each on one H100.", "the whole cell's rough r²SCAN force constants, by finite differences, in our DFT code, 11 runs (163 atoms): 156 to 211 s each on one H100.", "rough r²SCAN bands, with their saddles and descents, in our DFT code, 11 runs (163 atoms): 135 to 1,155 s each on 8 vCPUs (AMD EPYC, AMD EPYC 9755, Intel Xeon).", "single points in r²SCAN, HSE06, DD-PBE0, HISS, with the search for lower states, in our DFT code, 7 runs (163 atoms): 38 to 57 s each on one H100."]}